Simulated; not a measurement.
{"formula": "K2AgSbCl8", "space_group": "P-1", "property": "relaxed structure and formation energy", "method": {"name": "r²SCAN+rVV10", "program": "dft"}, "notes": ["A learned potential took the relaxation's first steps, and DFT finished it. No distortion of lower symmetry was looked for, except any that an order of spins or orbitals brings, so the crystal may be unstable against one.", "The values with spin–orbit coupling rest on a further run, with no atom moved. All the others leave it out.", "The hull is built from a list of measured and predicted phases of these elements, in the same method. Most of those were relaxed by a learned potential and then loosely by DFT, which in a few left the potential's cell as it was.", "In our tests the cohesive energies of 22 transition metals missed by 0.4 eV per atom on average, and a compound carries its elements' errors in proportion.", "A label such as Cl1 counts that element's sites, in the structure's order.", "The formation energy is relative to bcc K, fcc Ag, rhombohedral Sb and Cl₂ molecules.", "Our list of phases has no other structure of this formula, so none was compared.", "r²SCAN+rVV10 puts Cu's and Ag's filled d levels too high, so such a compound's gap is typically 1 to 2 eV too narrow, and can close."], "values": {"formation_energy_eV_per_atom": -1.352, "energy_above_hull_meV_per_atom": 33, "cohesive_energy_eV_per_atom": 2.88, "band_gap_eV": 1.15, "gap_is_direct": false, "least_direct_gap_eV": 1.17, "density_g_per_cm3": 2.98, "volume_Å3_per_atom": 27.47, "magnetic_order": "none", "formation_energy_with_spin_orbit_eV_per_atom": -1.349, "band_gap_with_spin_orbit_eV": 1.13, "least_direct_gap_with_spin_orbit_eV": 1.13, "dimensions_of_bonding": 3, "is_polar": false, "nearest_neighbours_Å": {"Ag–Cl": 2.37, "Sb–Cl": 2.37, "K–Cl": 3.08}, "neighbours": {"K": "8 Cl (7 at 3.08 to 3.35 and 1 at 3.75 Å) [1 more Cl at 4.19 Å]", "Ag": "2 Cl at 2.37 Å (180° apart) [4 more Cl at 3.39 to 3.48 Å]", "Sb": "6 Cl (2 at 2.37, 2 at 2.39 and 2 at 2.43 Å) [SbCl₆ octahedron]", "Cl1": "1 Ag at 2.37 Å and 3 K (1 at 3.08, 1 at 3.10 and 1 at 3.13 Å)", "Cl2": "1 Sb at 2.37 Å and 1 K at 3.15 Å", "Cl3": "1 Sb at 2.39 Å and 2 K at 3.26 and 3.35 Å", "Cl4": "1 Sb at 2.43 Å and 2 K at 3.17 and 3.75 Å"}, "shortest_distances_of_other_pairs_Å": {"K–Ag": 3.86}, "lowest_mixture_of_other_formulas": [{"formula": "KSbCl6", "space_group": "C2/c", "share_of_atoms": 0.6, "formation_energy_eV_per_atom": -1.339, "structure_is_from": "the Materials Project"}, {"formula": "KAg5Cl7", "space_group": "Cmcm", "share_of_atoms": 0.217, "formation_energy_eV_per_atom": -0.923, "structure_is_from": "Alexandria"}, {"formula": "KCl", "space_group": "Fm-3m", "share_of_atoms": 0.117, "formation_energy_eV_per_atom": -2.288, "structure_is_from": "the Materials Project"}, {"formula": "K2SbCl5", "space_group": "P2_1/c", "share_of_atoms": 0.067, "formation_energy_eV_per_atom": -1.736, "structure_is_from": "the Materials Project"}], "energy_above_that_mixture_meV_per_atom": 33}, "structure": {"cell": {"a": 6.087, "b": 6.994, "c": 8.504, "alpha": 73.61, "beta": 74.49, "gamma": 76.38}, "sites": [["K", "2i", 0.3763, 0.4187, 0.8267], ["Ag", "1a", 0, 0, 0], ["Sb", "1f", 0.5, 0, 0.5], ["Cl", "2i", 0.1334, 0.651, 0.1023], ["Cl", "2i", 0.1661, 0.8491, 0.634], ["Cl", "2i", 0.2735, 0.3291, 0.4999], ["Cl", "2i", 0.4304, 0.0263, 0.2261]], "relaxed_in": "r²SCAN+rVV10", "before_relaxation": {"source": "a calculated one from the Alexandria database", "space_group": "P-1", "cell": {"a": 6.251, "b": 7.184, "c": 9.55, "alpha": 76.45, "beta": 72.58, "gamma": 74.74}, "sites": [["K", "2i", 0.3727, 0.4458, 0.809], ["Ag", "1a", 0, 0, 0], ["Sb", "1f", 0.5, 0, 0.5], ["Cl", "2i", 0.1443, 0.6632, 0.0833], ["Cl", "2i", 0.1653, 0.8675, 0.6285], ["Cl", "2i", 0.2729, 0.3293, 0.5002], ["Cl", "2i", 0.4384, 0.001, 0.2603]]}}, "notes_on_the_results": {"notes": ["No moments survive from a start with parallel spins.", "The band gap is indirect, from a point near k = (0.29, 0, −0.21) to Γ. The least direct gap lies at the zone-boundary point k = (0.5, 0.5, 0). Here k is in the reciprocal axes of the conventional cell."], "on_the_method": {"known_error": "On compounds with a large volume per atom in our tests, it missed measured formation enthalpies by 0.06 eV per atom and volumes by 1.7% on average. Its competing phases and elements may have used any of our builds. Put on one zero, their energies agreed within 0.13 meV per atom in nine of ten, but about one magnetic run in fifty ended in another state."}}, "run_times": {"relaxation_and_ground_state": ["The learned potential PET-MAD, first guess at the structure, which DFT may not use (12 atoms): 11 s on 4 vCPUs (AMD EPYC).", "r²SCAN+rVV10 single point, 2 runs (12 atoms): 6 s (32 k-points, spin-polarised) and 7 s (120 k-points) on 16 vCPUs (AMD EPYC).", "r²SCAN+rVV10 single point (12 atoms, 24 k-points): 10 s on 4 vCPUs (Intel Xeon).", "r²SCAN+rVV10 relaxation, 2 runs (12 atoms): 8 s (36 k-points, 2 steps) and 14 s (32 k-points, 8 steps) on 16 vCPUs (Intel Xeon).", "r²SCAN+rVV10 single point with band energies, 3 runs (12 atoms, 36 k-points): from 8 s (bands at 15 k-points) to 14 s (bands at 117 k-points) on 16 vCPUs (Intel Xeon), summing to 31 s.", "r²SCAN+rVV10+SOC single point with band energies (12 atoms, 24 k-points, bands at 12 k-points): 7 s on 16 vCPUs (AMD EPYC).", "Together these used 21 vCPU-minutes."]}}